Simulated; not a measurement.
{"material": "Ta₂B on Si(110)", "family": "metallic compounds on silicon and germanium", "design": {"semiconductor": "Si", "face": "(110)", "contact": "Ta2B"}, "name": "Ta₂B on Si(110)", "semiconductor": "Si", "semiconductor_face": "(110)", "contact": "Ta2B", "contact_structure": "relaxed from COD 1511330", "contact_space_group": "I4/mcm", "spin": "none, so any magnetic order is left out", "terminating_element": null, "segregated_element": null, "method": "Periodic cells of alternating semiconductor and contact, each with two interfaces and its own orientation of the contact, which takes the strain. The learned potential PET-MAD chose each cell's endings and arrangement. Our DFT code then relaxed all but the semiconductor's middle in r²SCAN (PAW, 480 eV). A barrier joins r²SCAN's Fermi level to the bulk's HSE06 band edges through the electrostatic potential in that middle, with spin–orbit coupling in the valence edge. It and the interface energy are means of the cell's two interfaces. The interface energy is against the bulk semiconductor and the strained contact, whose strain energy is the learned potential's, at the chemical potentials given, which are in the middle of any range that is left free, and against the pure element for any added atoms. That with no reservoir has each cell at the potentials that favour it least, of those that the two crystals allow. A relaxation has settled once its forces are under 0.12 eV/Å and the next step promises under 0.03 eV, or once they are under 0.35 eV/Å and two steps have gained under 0.03 eV.", "check_against_measurements": {"summary": "This method failed its comparison with measurements on such contacts. Against published barriers of 12 compound contacts on Si and Ge, half of them sputtered nitrides and most with one reading, it was 0.30 eV off (root mean square). The difference between two contacts was 0.36 eV off, which is worse than the 0.26 eV of predicting none, and had the right sign in only 7 of 18 pairs that differ by 0.2 eV or more. Three of the nitrides, including the worst miss, had an amorphous layer at the interface, which the calculation lacks, but it fails without them too. SiGe and interface energies are unchecked. So these values are this method's, and aren't known to be a real contact's.", "properties": {}}, "notes": ["every interface is clean and at 0 K; the search lets the outer 3 to 4 Å of each crystal mix, which for a reactive metal can take up most or all of the contact, as that may be only 11 Å thick", "the search is short and can miss the lowest arrangement, and the barriers have no image lowering or band bending", "the k-mesh is shifted to leave out the zone's centre, so states at a band's very edge aren't sampled; a negative barrier means that the Fermi level lies in the band, and its size is rough", "VASP supplied the band edges' small steps from the k-mesh to the true extrema, and the spin–orbit shift"], "electron_barrier_eV": 0.35, "hole_barrier_eV": 0.77, "hse06_band_gap_eV": 1.12, "interface_energy_J_per_m2": 1.15, "interface_energy_with_no_reservoir_J_per_m2": 1.55, "values_are": "means over the cells", "cells_without_a_result": 0, "barrier_standard_error_eV": 0.11, "barrier_standard_error_is": "from these cells' scatter", "chemical_potentials_against_the_elements_eV": {"Si": 0.0, "Ta": -0.44, "B": -0.88}, "cells": [{"contact_face": "(101)", "contact_strains_percent": [1.8, -6.0], "area_angstrom2": 41.8, "formula": "B15Si49Ta32", "electron_barrier_eV": 0.46, "hole_barrier_eV": 0.66, "interface_energy_J_per_m2": 1.07, "rough_electron_barriers_at_the_semiconductors_upper_and_lower_faces_from_the_field_in_its_middle_eV": [0.55, 0.36], "k_mesh": [6, 4, 1], "largest_force_eV_per_angstrom": 0.064, "relaxation_settled": true, "thickest_mixed_layer_angstrom": 0.2, "contact_atoms": 47, "contact_atoms_over_3.6_angstrom_from_the_semiconductors": 27, "structure_from_the_learned_potential": {"lattice_angstrom": [[0.0, 5.44, 0.0], [-7.693, 0.0, 0.0], [2.742, -0.623, 37.684]], "species": ["Ta", "Ta", "B", "Ta", "B", "Ta", "B", "B", "Ta", "Ta", "Ta", "Ta", "Si", "Si", "Si", "Si", "Si", "Si", "Si", "Si", "Si", "Si", "Si", "Si", "Si", "Si", "Si", "Si", "Si", "Si", "Si", "Si", "Si", "Si", "Si", "Si", "Si", "Si", "Si", "Si", "Si", "Si", "Si", "Si", "Si", "Si", "Si", "Si", "Si", "Si", "Si", "Si", "Si", "Si", "Si", "Si", "Si", "Si", "Si", "Si", "Ta", "Si", "Ta", "Ta", "Ta", "B", "Ta", "Ta", "B", "B", "Ta", "Ta", "Ta", "Ta", "B", "B", "Ta", "Ta", "Ta", "Ta", "B", "B", "Ta", "Ta", "Ta", "Ta", "B", "B", "Ta", "Ta", "Ta", "Ta", "B", "B", "Ta", "Ta"], "cartesian_positions_angstrom": [[-2.961, 3.484, -14.653], [-6.827, 0.774, -14.632], [-4.667, 5.232, -14.098], [-2.222, 0.613, -14.111], [-0.797, 2.507, -14.047], [-6.081, 3.334, -14.039], [-2.12, 2.508, -12.728], [-5.916, 5.244, -12.705], [-4.541, 1.634, -12.556], [-0.582, 4.344, -12.462], [-3.736, 4.295, -12.083], [-7.537, 1.592, -11.935], [-2.259, 0.753, -11.548], [-5.997, 3.578, -11.274], [-1.953, 3.091, -10.674], [-7.638, 5.229, -9.844], [-5.78, 1.401, -9.793], [-3.893, -0.057, -9.702], [-1.826, 1.208, -9.224], [-5.776, 2.676, -7.784], [-7.64, 4.083, -7.74], [-3.886, 4.078, -7.706], [-1.914, 2.8, -7.545], [-5.766, 1.377, -5.799], [-1.918, 1.333, -5.72], [-3.864, -0.006, -5.777], [0.024, 0.002, -5.793], [-3.846, 4.08, -3.846], [0.0, 4.08, -3.846], [-1.923, 2.72, -3.846], [-5.77, 2.72, -3.846], [-1.923, 1.36, -1.923], [-5.77, 1.36, -1.923], [0.0, 0.0, -1.923], [-3.846, 0.0, -1.923], [0.0, 4.08, 0.0], [-3.846, 4.08, 0.0], [-5.77, 2.72, 0.0], [-1.923, 2.72, 0.0], [-5.77, 1.36, 1.923], [-1.923, 1.36, 1.923], [-3.846, 0.0, 1.923], [0.0, 0.0, 1.923], [-3.846, 4.08, 3.846], [0.0, 4.08, 3.846], [-1.923, 2.72, 3.846], [-5.77, 2.72, 3.846], [-1.927, 1.323, 5.752], [-5.774, 1.384, 5.786], [0.016, -0.01, 5.781], [-3.871, 0.001, 5.768], [-1.935, 2.749, 7.614], [-7.704, 4.054, 7.701], [-3.848, 4.088, 7.694], [-5.761, 2.704, 7.753], [-0.163, 0.056, 9.535], [-3.782, 0.054, 9.587], [-5.83, 1.246, 9.643], [-1.934, 1.696, 9.684], [-3.52, 3.435, 11.0], [-2.065, 0.044, 11.639], [-7.386, 4.632, 11.825], [-5.832, 2.657, 11.777], [-4.976, 5.455, 12.186], [-1.283, 2.688, 12.269], [-3.639, 1.827, 12.413], [-7.333, 1.01, 13.689], [-3.508, 3.726, 13.712], [-4.898, 1.817, 13.774], [-1.115, 4.555, 13.74], [-6.614, 3.587, 14.289], [-2.75, 0.85, 14.32], [-1.386, 2.807, 15.466], [-5.232, 5.516, 15.467], [-3.089, 4.556, 16.064], [-6.931, 1.848, 16.042], [-0.658, 5.4, 16.091], [-4.516, 2.675, 16.103], [-2.902, 1.012, 17.458], [-6.753, 3.736, 17.452], [-4.336, 4.57, 17.513], [-0.488, 1.852, 17.505], [-2.181, 3.609, 18.079], [-6.03, 0.892, 18.074], [-0.797, 5.548, 19.256], [-4.644, 2.825, 19.258], [-2.492, 1.864, 19.832], [-6.335, 4.584, 19.83], [-7.769, 2.703, 19.874], [-3.924, 5.421, 19.876], [-2.32, 3.761, 21.236], [-6.16, 1.044, 21.23], [-3.74, 1.874, 21.286], [-7.585, 4.593, 21.273], [-1.602, 0.915, 21.87], [-5.436, 3.63, 21.878]]}, "structure_relaxed_in_r2scan": {"lattice_angstrom": [[0.0, 5.44, 0.0], [-7.693, 0.0, 0.0], [2.79, -0.641, 37.69]], "species": ["Ta", "Ta", "B", "Ta", "B", "Ta", "B", "B", "Ta", "Ta", "Ta", "Ta", "Si", "Si", "Si", "Si", "Si", "Si", "Si", "Si", "Si", "Si", "Si", "Si", "Si", "Si", "Si", "Si", "Si", "Si", "Si", "Si", "Si", "Si", "Si", "Si", "Si", "Si", "Si", "Si", "Si", "Si", "Si", "Si", "Si", "Si", "Si", "Si", "Si", "Si", "Si", "Si", "Si", "Si", "Si", "Si", "Si", "Si", "Si", "Si", "Ta", "Si", "Ta", "Ta", "Ta", "B", "Ta", "Ta", "B", "B", "Ta", "Ta", "Ta", "Ta", "B", "B", "Ta", "Ta", "Ta", "Ta", "B", "B", "Ta", "Ta", "Ta", "Ta", "B", "B", "Ta", "Ta", "Ta", "Ta", "B", "B", "Ta", "Ta"], "cartesian_positions_angstrom": [[-3.012, 3.483, -14.668], [-6.875, 0.775, -14.627], [-4.714, 5.244, -14.107], [-2.266, 0.622, -14.112], [-0.837, 2.515, -14.051], [-6.108, 3.334, -14.036], [-2.172, 2.526, -12.709], [-5.962, 5.26, -12.699], [-4.569, 1.63, -12.578], [-0.624, 4.349, -12.474], [-3.783, 4.303, -12.102], [-7.565, 1.574, -11.942], [-2.293, 0.755, -11.556], [-6.036, 3.572, -11.283], [-1.978, 3.14, -10.669], [-7.604, 5.178, -9.842], [-5.804, 1.418, -9.825], [-3.844, -0.007, -9.717], [-1.759, 1.235, -9.244], [-5.768, 2.656, -7.78], [-7.628, 4.076, -7.728], [-3.88, 4.091, -7.735], [-1.907, 2.8, -7.538], [-5.75, 1.37, -5.791], [-1.918, 1.332, -5.719], [-3.856, -0.018, -5.782], [0.034, 0.006, -5.795], [-3.846, 4.08, -3.846], [0.0, 4.08, -3.846], [-1.923, 2.72, -3.846], [-5.77, 2.72, -3.846], [-1.923, 1.36, -1.923], [-5.77, 1.36, -1.923], [0.0, 0.0, -1.923], [-3.846, 0.0, -1.923], [0.0, 4.08, 0.0], [-3.846, 4.08, 0.0], [-5.77, 2.72, 0.0], [-1.923, 2.72, 0.0], [-5.77, 1.36, 1.923], [-1.923, 1.36, 1.923], [-3.846, 0.0, 1.923], [0.0, 0.0, 1.923], [-3.846, 4.08, 3.846], [0.0, 4.08, 3.846], [-1.923, 2.72, 3.846], [-5.77, 2.72, 3.846], [-1.92, 1.326, 5.758], [-5.762, 1.382, 5.78], [0.023, -0.005, 5.78], [-3.859, -0.003, 5.763], [-1.902, 2.732, 7.633], [-7.69, 4.065, 7.709], [-3.817, 4.099, 7.7], [-5.744, 2.714, 7.733], [-0.144, 0.031, 9.591], [-3.774, 0.096, 9.576], [-5.826, 1.276, 9.632], [-1.985, 1.792, 9.76], [-3.564, 3.452, 10.999], [-2.11, 0.057, 11.659], [-7.434, 4.659, 11.869], [-5.88, 2.662, 11.765], [-4.994, 5.478, 12.198], [-1.308, 2.69, 12.338], [-3.642, 1.822, 12.402], [-7.36, 1.022, 13.717], [-3.539, 3.728, 13.702], [-4.916, 1.828, 13.771], [-1.144, 4.582, 13.774], [-6.627, 3.618, 14.29], [-2.771, 0.877, 14.33], [-1.384, 2.82, 15.474], [-5.233, 5.525, 15.481], [-3.071, 4.559, 16.031], [-6.91, 1.857, 16.03], [-0.649, 5.436, 16.127], [-4.512, 2.698, 16.121], [-2.926, 1.001, 17.435], [-6.773, 3.731, 17.448], [-4.356, 4.574, 17.536], [-0.507, 1.866, 17.536], [-2.188, 3.616, 18.081], [-6.03, 0.898, 18.079], [-0.787, 5.549, 19.257], [-4.642, 2.822, 19.258], [-2.48, 1.863, 19.809], [-6.322, 4.581, 19.82], [-7.748, 2.714, 19.894], [-3.9, 5.428, 19.893], [-2.326, 3.742, 21.215], [-6.161, 1.019, 21.22], [-3.754, 1.869, 21.306], [-7.597, 4.589, 21.292], [-1.603, 0.895, 21.864], [-5.432, 3.612, 21.874]]}}, {"contact_face": "(001)", "contact_strains_percent": [-0.3, -6.0], "area_angstrom2": 62.8, "formula": "B20Si80Ta51", "electron_barrier_eV": 0.24, "hole_barrier_eV": 0.88, "interface_energy_J_per_m2": 1.24, "depth_of_the_deepest_atom_whose_bonding_differs_from_the_bulks_angstrom": 3.9, "k_mesh": [6, 2, 1], "largest_force_eV_per_angstrom": 0.215, "relaxation_settled": true, "thickest_mixed_layer_angstrom": 0.6, "contact_atoms": 71, "contact_atoms_over_3.6_angstrom_from_the_semiconductors": 44, "structure_from_the_learned_potential": {"lattice_angstrom": [[0.0, 5.44, 0.0], [-11.539, 0.0, 0.0], [1.479, 2.024, 40.11]], "species": ["Ta", "Ta", "Ta", "Ta", "Ta", "Ta", "Ta", "Ta", "B", "B", "B", "B", "Ta", "Ta", "Ta", "Ta", "Ta", "Ta", "Ta", "Ta", "Si", "Si", "Si", "Si", "Si", "Si", "Si", "Si", "Ta", "Si", "Si", "Si", "Si", "Si", "Si", "Si", "Si", "Si", "Si", "Si", "Si", "Si", "Si", "Si", "Si", "Si", "Si", "Si", "Si", "Si", "Si", "Si", "Si", "Si", "Si", "Si", "Si", "Si", "Si", "Si", "Si", "Si", "Si", "Si", "Si", "Si", "Si", "Si", "Si", "Si", "Si", "Si", "Si", "Si", "Si", "Si", "Si", "Si", "Si", "Si", "Si", "Si", "Si", "Si", "Si", "Si", "Si", "Si", "Si", "Si", "Si", "Si", "Si", "Si", "Si", "Ta", "Ta", "Si", "Si", "Si", "Si", "Si", "Si", "Ta", "Ta", "Ta", "Ta", "Ta", "Ta", "Ta", "Ta", "B", "B", "B", "B", "Ta", "Ta", "Ta", "Ta", "Ta", "Ta", "Ta", "Ta", "B", "B", "B", "B", "Ta", "Ta", "Ta", "Ta", "Ta", "Ta", "Ta", "Ta", "B", "B", "B", "B", "Ta", "Ta", "Ta", "Ta", "Ta", "Ta", "Ta", "Ta", "B", "B", "B", "B"], "cartesian_positions_angstrom": [[-5.826, 4.238, -14.412], [-6.777, 1.405, -14.415], [-9.552, 0.476, -14.398], [-8.603, 3.308, -14.401], [-2.805, 3.31, -14.402], [-3.75, 0.472, -14.4], [-0.078, 4.235, -14.365], [-1.014, 1.382, -14.368], [-4.804, 2.343, -13.414], [-7.677, 5.087, -13.04], [-10.577, 2.36, -13.357], [-1.918, 5.073, -12.894], [-8.737, 1.409, -11.98], [-3.924, 4.088, -11.966], [-6.653, 3.296, -11.958], [-2.965, 1.478, -11.884], [-9.53, 4.097, -11.844], [-5.757, 0.669, -11.84], [-0.849, 3.246, -11.812], [0.015, 0.639, -11.805], [-10.432, 2.447, -10.067], [-7.455, 5.051, -10.135], [-5.02, 2.408, -10.044], [-2.649, 3.405, -9.936], [-3.966, 0.132, -9.754], [-9.683, 0.274, -9.73], [-0.334, 4.63, -9.675], [-1.692, 1.18, -9.6], [-7.752, 2.355, -9.602], [-7.639, 4.25, -7.78], [-3.859, 4.175, -7.727], [-5.76, 2.778, -7.731], [-9.547, 2.727, -7.694], [-1.919, 2.645, -7.647], [-11.525, 3.965, -7.51], [-1.959, 1.32, -5.717], [-9.601, 1.357, -5.78], [-5.744, 1.386, -5.806], [-0.003, 0.034, -5.739], [-7.672, 0.031, -5.777], [-3.857, -0.002, -5.748], [0.0, 4.08, -3.846], [-7.693, 4.08, -3.846], [-3.846, 4.08, -3.846], [-9.616, 2.72, -3.846], [-5.77, 2.72, -3.846], [-1.923, 2.72, -3.846], [-9.616, 1.36, -1.923], [-5.77, 1.36, -1.923], [-1.923, 1.36, -1.923], [-7.693, 0.0, -1.923], [-3.846, 0.0, -1.923], [0.0, 0.0, -1.923], [-7.693, 4.08, 0.0], [-3.846, 4.08, 0.0], [0.0, 4.08, 0.0], [-5.77, 2.72, 0.0], [-1.923, 2.72, 0.0], [-9.616, 2.72, 0.0], [-5.77, 1.36, 1.923], [-1.923, 1.36, 1.923], [-9.616, 1.36, 1.923], [-3.846, 0.0, 1.923], [0.0, 0.0, 1.923], [-7.693, 0.0, 1.923], [-3.846, 4.08, 3.846], [0.0, 4.08, 3.846], [-7.693, 4.08, 3.846], [-1.923, 2.72, 3.846], [-9.616, 2.72, 3.846], [-5.77, 2.72, 3.846], [-1.931, 1.354, 5.764], [-9.617, 1.352, 5.759], [-5.77, 1.361, 5.781], [-0.007, 0.002, 5.76], [-7.691, -0.002, 5.775], [-3.854, -0.004, 5.78], [-9.62, 2.722, 7.67], [-0.016, 4.07, 7.669], [-1.94, 2.717, 7.68], [-7.69, 4.07, 7.699], [-3.85, 4.075, 7.712], [-5.768, 2.714, 7.721], [-9.63, 1.309, 9.55], [-0.041, 0.026, 9.56], [-1.942, 1.383, 9.618], [-7.7, 5.43, 9.624], [-5.772, 1.323, 9.638], [-3.829, 5.417, 9.657], [-9.605, 2.742, 11.377], [-11.524, 4.097, 11.438], [-1.875, 2.692, 11.58], [-7.756, 4.148, 11.592], [-3.856, 4.182, 11.706], [-5.593, 2.436, 11.696], [-3.557, 1.797, 13.395], [-5.973, 4.41, 13.411], [-11.31, 5.065, 13.566], [-9.75, 2.245, 13.635], [-0.733, 1.841, 13.771], [-8.822, 4.546, 13.926], [-6.202, 1.634, 13.924], [-3.325, 4.442, 14.1], [-1.398, 5.442, 15.639], [-11.073, 3.377, 15.659], [-8.02, 2.622, 15.642], [-10.066, 0.741, 15.699], [-2.296, 2.606, 15.763], [-7.201, 5.376, 15.787], [-5.183, 3.368, 15.799], [-4.405, 0.719, 15.807], [-0.42, 1.657, 17.187], [-9.127, 4.355, 16.824], [-3.303, 4.395, 16.873], [-6.222, 1.662, 17.245], [-10.0, 2.616, 18.21], [-2.402, 0.713, 18.225], [-10.942, 5.22, 18.214], [-1.452, 3.544, 18.219], [-7.26, 3.536, 18.225], [-8.2, 0.704, 18.235], [-4.232, 2.604, 18.256], [-5.185, 5.217, 18.256], [-6.222, 1.662, 19.206], [-0.428, 1.66, 19.181], [-3.319, 4.383, 19.774], [-9.097, 4.378, 19.772], [-4.362, 0.826, 20.728], [-10.135, 0.822, 20.717], [-8.056, 2.498, 20.724], [-2.277, 2.501, 20.719], [-7.117, 5.346, 20.727], [-1.337, 5.348, 20.719], [-5.308, 3.42, 20.729], [-11.078, 3.412, 20.717], [-9.099, 4.379, 21.692], [-3.318, 4.381, 21.694], [-6.212, 1.661, 22.25], [-0.433, 1.66, 22.257], [-7.254, 3.544, 23.22], [-1.475, 3.544, 23.218], [-10.934, 5.218, 23.227], [-5.167, 5.219, 23.215], [-9.996, 2.629, 23.228], [-4.225, 2.625, 23.216], [-8.198, 0.696, 23.224], [-2.42, 0.696, 23.216], [-0.434, 1.66, 24.185], [-6.212, 1.66, 24.166], [-9.11, 4.383, 24.766], [-3.31, 4.375, 24.744]]}, "structure_relaxed_in_r2scan": {"lattice_angstrom": [[0.0, 5.44, 0.0], [-11.539, 0.0, 0.0], [1.451, 2.033, 40.108]], "species": ["Ta", "Ta", "Ta", "Ta", "Ta", "Ta", "Ta", "Ta", "B", "B", "B", "B", "Ta", "Ta", "Ta", "Ta", "Ta", "Ta", "Ta", "Ta", "Si", "Si", "Si", "Si", "Si", "Si", "Si", "Si", "Ta", "Si", "Si", "Si", "Si", "Si", "Si", "Si", "Si", "Si", "Si", "Si", "Si", "Si", "Si", "Si", "Si", "Si", "Si", "Si", "Si", "Si", "Si", "Si", "Si", "Si", "Si", "Si", "Si", "Si", "Si", "Si", "Si", "Si", "Si", "Si", "Si", "Si", "Si", "Si", "Si", "Si", "Si", "Si", "Si", "Si", "Si", "Si", "Si", "Si", "Si", "Si", "Si", "Si", "Si", "Si", "Si", "Si", "Si", "Si", "Si", "Si", "Si", "Si", "Si", "Si", "Si", "Ta", "Ta", "Si", "Si", "Si", "Si", "Si", "Si", "Ta", "Ta", "Ta", "Ta", "Ta", "Ta", "Ta", "Ta", "B", "B", "B", "B", "Ta", "Ta", "Ta", "Ta", "Ta", "Ta", "Ta", "Ta", "B", "B", "B", "B", "Ta", "Ta", "Ta", "Ta", "Ta", "Ta", "Ta", "Ta", "B", "B", "B", "B", "Ta", "Ta", "Ta", "Ta", "Ta", "Ta", "Ta", "Ta", "B", "B", "B", "B"], "cartesian_positions_angstrom": [[-5.752, 4.197, -14.422], [-6.724, 1.39, -14.415], [-9.542, 0.488, -14.42], [-8.566, 3.295, -14.416], [-2.766, 3.292, -14.415], [-3.734, 0.48, -14.421], [-0.019, 4.208, -14.383], [-0.966, 1.378, -14.37], [-4.76, 2.328, -13.381], [-7.628, 5.064, -13.087], [-10.544, 2.35, -13.346], [-1.877, 5.078, -12.931], [-8.694, 1.393, -12.006], [-3.878, 4.115, -11.998], [-6.603, 3.28, -11.953], [-2.93, 1.479, -11.915], [-9.473, 4.077, -11.9], [-5.745, 0.617, -11.838], [-0.803, 3.261, -11.84], [0.044, 0.625, -11.82], [-10.415, 2.474, -10.085], [-7.438, 5.014, -10.122], [-4.99, 2.392, -10.032], [-2.616, 3.436, -9.956], [-3.927, 0.122, -9.769], [-9.692, 0.254, -9.773], [-0.375, 4.636, -9.668], [-1.674, 1.207, -9.591], [-7.728, 2.355, -9.617], [-7.658, 4.248, -7.822], [-3.877, 4.226, -7.689], [-5.728, 2.774, -7.724], [-9.6, 2.695, -7.726], [-1.975, 2.679, -7.63], [-11.552, 3.971, -7.512], [-1.964, 1.331, -5.715], [-9.606, 1.353, -5.791], [-5.763, 1.397, -5.799], [-0.012, 0.033, -5.737], [-7.68, 0.014, -5.792], [-3.874, 0.025, -5.715], [0.0, 4.08, -3.846], [-7.693, 4.08, -3.846], [-3.846, 4.08, -3.846], [-9.616, 2.72, -3.846], [-5.77, 2.72, -3.846], [-1.923, 2.72, -3.846], [-9.616, 1.36, -1.923], [-5.77, 1.36, -1.923], [-1.923, 1.36, -1.923], [-7.693, 0.0, -1.923], [-3.846, 0.0, -1.923], [0.0, 0.0, -1.923], [-7.693, 4.08, 0.0], [-3.846, 4.08, 0.0], [0.0, 4.08, 0.0], [-5.77, 2.72, 0.0], [-1.923, 2.72, 0.0], [-9.616, 2.72, 0.0], [-5.77, 1.36, 1.923], [-1.923, 1.36, 1.923], [-9.616, 1.36, 1.923], [-3.846, 0.0, 1.923], [0.0, 0.0, 1.923], [-7.693, 0.0, 1.923], [-3.846, 4.08, 3.846], [0.0, 4.08, 3.846], [-7.693, 4.08, 3.846], [-1.923, 2.72, 3.846], [-9.616, 2.72, 3.846], [-5.77, 2.72, 3.846], [-1.942, 1.359, 5.77], [-9.623, 1.355, 5.763], [-5.774, 1.366, 5.786], [-0.015, 0.003, 5.764], [-7.693, -0.001, 5.775], [-3.86, -0.004, 5.782], [-9.632, 2.729, 7.67], [-0.028, 4.069, 7.674], [-1.954, 2.716, 7.693], [-7.699, 4.073, 7.698], [-3.86, 4.092, 7.726], [-5.772, 2.723, 7.724], [-9.645, 1.322, 9.545], [-0.044, 0.019, 9.564], [-1.949, 1.372, 9.628], [-7.716, 5.448, 9.609], [-5.794, 1.347, 9.65], [-3.858, 5.43, 9.685], [-9.583, 2.736, 11.385], [-11.501, 4.106, 11.452], [-1.819, 2.664, 11.588], [-7.775, 4.193, 11.582], [-3.781, 4.115, 11.691], [-5.672, 2.507, 11.689], [-3.529, 1.753, 13.443], [-5.99, 4.411, 13.476], [-11.323, 5.094, 13.578], [-9.713, 2.231, 13.637], [-0.684, 1.86, 13.785], [-8.78, 4.567, 13.91], [-6.187, 1.646, 13.891], [-3.325, 4.431, 14.048], [-1.433, 5.397, 15.642], [-11.006, 3.438, 15.677], [-8.012, 2.634, 15.642], [-10.036, 0.739, 15.704], [-2.271, 2.618, 15.743], [-7.164, 5.402, 15.783], [-5.174, 3.342, 15.792], [-4.378, 0.693, 15.784], [-0.404, 1.658, 17.087], [-9.08, 4.371, 16.854], [-3.297, 4.38, 16.896], [-6.205, 1.668, 17.219], [-10.004, 2.614, 18.201], [-2.364, 0.707, 18.219], [-10.955, 5.249, 18.21], [-1.405, 3.51, 18.207], [-7.225, 3.517, 18.222], [-8.176, 0.713, 18.224], [-4.215, 2.6, 18.258], [-5.188, 5.24, 18.248], [-6.203, 1.665, 19.248], [-0.414, 1.662, 19.255], [-3.299, 4.382, 19.7], [-9.081, 4.382, 19.708], [-4.322, 0.796, 20.72], [-10.098, 0.801, 20.703], [-8.064, 2.527, 20.712], [-2.282, 2.524, 20.709], [-7.109, 5.346, 20.717], [-1.336, 5.337, 20.715], [-5.279, 3.421, 20.717], [-11.043, 3.428, 20.706], [-9.081, 4.385, 21.726], [-3.303, 4.379, 21.734], [-6.198, 1.661, 22.197], [-0.415, 1.663, 22.191], [-7.216, 3.52, 23.211], [-1.434, 3.521, 23.205], [-10.945, 5.246, 23.213], [-5.176, 5.243, 23.21], [-9.992, 2.632, 23.21], [-4.224, 2.614, 23.203], [-8.175, 0.705, 23.209], [-2.392, 0.707, 23.209], [-0.416, 1.665, 24.216], [-6.198, 1.658, 24.216], [-9.1, 4.39, 24.696], [-3.296, 4.372, 24.679]]}}], "notes_on_the_results": {"notes": ["the search could add or remove atoms at the chemical potentials given, as if from a reservoir, and the interface energy includes what that gained; had the two crystals been their only source, with pure elements left over, the same cells would give 1.55 J/m², or less if those elements reacted in turn"]}, "run_times": ["structure search with the learned potential PET-MAD, 2 runs (96 to 151 atoms): 521 to 676 s each on 16 vCPUs (AMD EPYC).", "r²SCAN relaxation in our DFT code, 2 runs (96 to 151 atoms): 121 to 267 s each on 16 vCPUs (AMD EPYC, Intel Xeon).", "r²SCAN single point in our DFT code (96 atoms): 227 s on 16 vCPUs (AMD EPYC).", "r²SCAN single point in our DFT code (151 atoms): 142 s on 16 vCPUs (AMD EPYC)."]}